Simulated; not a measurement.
{"formula": "LiGd2MoO6", "space_group": "C2/m", "property": "electric field gradients and quadrupole couplings", "method": {"name": "r²SCAN+U (U = 2.7 eV on Mo)", "program": "dft", "known_error": "In our tests on 74 crystals, none a known magnet or with a U, 83 quadrupole couplings lay typically 10% from the measured ones, but small ones can be far off, and in four salts with nearly degenerate d orbitals Fe's Mössbauer splittings were mostly 1.6 to 3 times too large."}, "notes": ["The gradients are for atoms at rest. Vzz is the tensor's principal value of largest size. A coupling is the size of eQVzz/h, for the isotope's tabulated quadrupole moment Q (Stone, IAEA, INDC(NDS)-0833, 2021). A site's number counts its element's sites in the structure's order.", "Spin–orbit coupling is left out, which can move the gradients at and beside Gd. In our tests it moved some heavy elements' by next to nothing, and Bi's in Bi₂Se₃ by over half.", "The gradient at Gd is less sure than the known error says: in our tests on three metals, Gd's was 0.4 to 1.6 times the measured one.", "The gradients are those of the magnetic state, whose order, uneven filling of the orbitals or slight distortion can give a site a gradient or an asymmetry that the structure's symmetry forbids. Where it makes a site's atoms differ, the largest is given. An NQR line leaves out the hyperfine field of that order, which would split it.", "The remaining notes are on the crystal's structure and ground state.", "The gap in r²SCAN+U may be too narrow, but a U on Mo or W can also open a gap in a crystal that is really a metal.", "r²SCAN+U can choose the wrong magnetic order, or give one to a crystal that really has none."], "caution": "The crystal's structure or ground state is in some doubt; see the notes after the results.", "structure": {"cell": {"a": 9.506, "b": 5.465, "c": 5.533, "beta": 123.99}, "sites": [["Li", "2a", 0, 0, 0], ["Gd", "4i", 0.2531, 0, 0.7867], ["Mo", "2d", 0, 0.5, 0.5], ["O", "4i", 0.2717, 0, 0.3916], ["O", "8j", 0.0687, 0.2539, 0.8153]], "relaxed_in": "r²SCAN+U (U = 2.7 eV on Mo)", "starting_structure": "a calculated one from the Alexandria database"}, "values": {"sites": {"Li": {"Vzz_1e21_V_per_m2": 0.144, "asymmetry": 0.33, "Vzz_axis": "towards a neighbouring O", "isotope": "7Li", "quadrupole_coupling_size_MHz": 0.14, "highest_NQR_line_MHz": 0.071}, "Gd": {"Vzz_1e21_V_per_m2": -14.1, "asymmetry": 0.43, "isotope": "155Gd", "quadrupole_coupling_size_MHz": 434, "highest_NQR_line_MHz": 224}, "Mo": {"Vzz_1e21_V_per_m2": -4.62, "asymmetry": 0.8, "isotope": "95Mo", "quadrupole_coupling_size_MHz": 2.46, "highest_NQR_line_MHz": 0.672}, "O1": {"Vzz_1e21_V_per_m2": 2.06, "asymmetry": 0.35, "isotope": "17O", "quadrupole_coupling_size_MHz": 1.27, "highest_NQR_line_MHz": 0.373}, "O2": {"Vzz_1e21_V_per_m2": 1.99, "asymmetry": 0.69, "isotope": "17O", "quadrupole_coupling_size_MHz": 1.23, "highest_NQR_line_MHz": 0.344}}}, "ground_state": {"method": "r²SCAN+U", "program": "dft", "energy_above_hull_meV_per_atom": 70, "magnetic_order": "antiferromagnetic"}, "notes_on_the_results": {"notes": ["The remaining notes are on the crystal's structure and ground state.", "Another structure of this formula, one built by analogy with a form of LiLa₂MoO₆, in space group P2_1/c, lies 48 meV per atom below the crystal.", "The electrons with a U may settle in several states, and this is the lowest that a search found in this cell."]}, "run_times": {"this_property": ["r²SCAN+U single point with electric field gradients (20 atoms, 192 k-points, spin-polarised): 33 s on 16 vCPUs (Intel Xeon)."]}}